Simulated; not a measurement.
{"material": "amorphous SiO₂/largely crystalline HfO₂ with an oxide layer of 75% U and 25% Yb", "family": "dipole layers between amorphous silica and largely crystalline hafnia", "design": {"dopant": "U", "codopant": "Yb", "share": 25}, "added_cations_1e14_per_cm2": {"U": 5.44, "Yb": 1.81}, "method": "Learned potentials made this structure. NEP89 quenched the two films, and PET-MAD relaxed them, and then, with every mass set to 25 u, melted the middle of the stack at 5000 K, held it at 3200 K for 4.5 ps, cooled it to 1400 K in 9 ps and then to 100 K, and relaxed it. r²SCAN in VASP at 420 eV (PAW, Γ point, dipole correction) then relaxed it for up to 12 steps, towards 0.12 eV/Å. Atoms tagged 0 stayed where the potentials put them, and those tagged 2 moved as one body. A threshold shift is the vacuum step of a blank, which is the same stack with a layer of HfO₂, less this stack's. The learned potential is poor for open 4f shells, so it melted Lu in place of Yb, and only the DFT relaxation tells the two apart. There Yb is trivalent, with its 4f electrons held in the core, so their levels are left out of the gap. Our DFT code has no PAW file of Eu, Gd or Yb with 4f in the core, so VASP calculated these cells. The undoped ones are our DFT code's.", "check_against_measurements": "This method missed its check: for six elements, differences between mean shifts were 0.32 V off, where 0.25 was allowed and predicting no change gives 0.44. That supports a large change's direction, and not its size. The other quantities are unchecked. No measured shift was compared for U. No measured shift was compared for Yb.", "limits": "There is no silicon channel, gate metal or fixed charge, and the layer was put at the interface by hand. The potentials have no explicit long-range electrostatics. PET-MAD's energies favour large dipoles more than r²SCAN's do, so it probably exaggerates differences between layers. The slab's free faces can set its gap. The melt's height is fixed by an assumed volume for each oxide, which the added thickness mostly repeats.", "note": "This is one small glass. Its step scatters from glass to glass by 0.6 to 1.2 V, depending on the layer, so only the mean of many is a prediction. A state's shares are of its weight inside VASP's PAW spheres, and another division would give other shares.", "zero_of_the_shifts": "The blank only adds HfO₂ to HfO₂, which should shift nothing, yet its vacuum step lies 0.26 ± 0.05 V from that of the stack with no layer, for an unknown cause. So the zero of these shifts is unsure by about that much, and those from the blank were mostly more negative than the measured ones. This layer's mean shift is negative from the blank and positive from the stack with no layer, so the calculation doesn't show which way it moves a threshold.", "threshold_shift_of_all_cells_V": {"mean": -0.079, "standard_error": 0.065, "cells": 127, "mean_from_the_stack_with_no_layer": 0.186}, "r2SCAN": {"vacuum_step_hafnia_less_silica_eV": -1.034, "slab_gap_eV": 1.268, "highest_filled_state_shares": {"O": 0.9, "Si": 0.0, "Hf": 0.0, "U": 0.04, "Yb": 0.06}, "lowest_empty_state_shares": {"O": 0.04, "Si": 0.0, "Hf": 0.0, "U": 0.95, "Yb": 0.0}, "threshold_shift_V": -0.588, "largest_force_left_eV_per_angstrom": 1.859, "dopants": {"U": {"effective_coordination_number": 4.41, "oxygen_bond_angstrom": 2.017, "share_of_its_oxygens_on_Si": 0.19, "share_of_its_oxygens_on_Hf": 0.38}, "Yb": {"effective_coordination_number": 6.53, "oxygen_bond_angstrom": 2.265, "share_of_its_oxygens_on_Si": 0.23, "share_of_its_oxygens_on_Hf": 0.46}}, "Si_O_Si_bridges": 44, "oxygens_on_one_Si": 7, "O_O_bonds": 0}, "structure_from_the_learned_potentials": {"cell_angstrom": [10.5, 10.5, 30.0], "elements": "O Si O Si O O O Si Si Si Si O O O O O O O Si O O O O O O O O Si Si O O O Si Si Si Si O O O O O Si O Si Si O O Si O O O Si Si Si O O Si O O O O O O O O O O Si Si O O Si O O O O Hf O Hf O Hf O O O O O O O Hf O O O O Hf O Hf Hf Hf Hf Hf O O O O O O O O Hf Hf O O O O O O O O Hf Hf O O Hf O Hf O O Hf O Hf O Hf O O Hf O Hf O Hf Hf O Hf O O O U Yb Yb O U U U O O O O O O O O U O O O O O O U O O O O O", "tags": "11100011011101111000110011011101001011001111000111100000000100000100000112211211111112122112122122112222121111211122211212222222211211212212112211111111111111111111111111111", "positions_angstrom": [[8.438, 6.027, 11.908], [3.298, 2.266, 12.126], [7.273, 2.227, 10.162], [8.991, 2.382, 6.294], [5.299, 9.043, 7.193], [9.316, 6.219, 5.208], [10.09, 10.047, 11.86], [8.008, 2.701, 11.527], [4.609, 7.704, 7.776], [2.067, 4.931, 11.301], [5.79, 3.552, 13.5], [1.474, 0.125, 10.166], [9.418, 9.768, 7.555], [6.847, 3.971, 12.1], [7.169, 5.303, 9.756], [3.05, 6.242, 11.311], [4.392, 5.134, 9.442], [3.86, 3.095, 8.081], [1.38, 1.75, 6.653], [6.755, 5.609, 5.2], [2.507, 3.692, 12.232], [4.547, 7.679, 9.42], [10.026, 8.776, 5.207], [5.055, 3.831, 5.942], [5.642, 6.349, 11.518], [9.226, 0.702, 9.606], [8.08, 2.36, 7.648], [4.407, 6.413, 10.438], [9.69, 5.213, 11.184], [7.268, 9.075, 17.493], [10.437, 7.407, 7.406], [8.832, 0.603, 15.626], [5.292, 5.45, 5.874], [2.692, 6.386, 6.225], [2.653, 0.93, 9.39], [8.342, 5.941, 8.834], [8.806, 5.706, 16.124], [9.728, 5.657, 9.624], [0.071, 2.704, 6.566], [8.96, 0.892, 5.589], [1.978, 4.368, 9.755], [2.187, 0.321, 14.336], [0.629, 5.463, 11.82], [10.402, 10.262, 10.318], [9.948, 10.167, 6.057], [8.339, 5.241, 7.393], [8.464, 3.611, 5.375], [7.83, 1.325, 8.92], [9.289, 3.643, 11.238], [2.52, 9.286, 14.597], [5.27, 4.798, 14.304], [4.161, 2.634, 6.559], [5.199, 0.071, 7.708], [8.218, 5.172, 5.774], [0.951, 0.298, 6.055], [2.693, 2.35, 5.887], [10.4, 7.28, 5.775], [2.547, 5.174, 7.318], [3.906, 0.121, 8.686], [10.337, 8.74, 9.75], [8.208, 7.57, 8.674], [5.4, 6.366, 7.241], [3.919, 6.022, 5.191], [6.625, 0.3, 8.416], [1.715, 1.569, 8.216], [3.322, 1.864, 10.542], [4.995, 1.237, 6.582], [9.597, 8.398, 8.405], [3.162, 4.442, 8.646], [3.12, 7.67, 7.119], [1.366, 6.71, 5.373], [6.997, 5.511, 11.358], [5.459, 8.02, 19.274], [1.625, 9.755, 24.805], [1.626, 6.257, 24.809], [8.33, 1.588, 12.576], [1.491, 6.325, 18.972], [1.623, 2.755, 24.806], [9.086, 4.705, 20.649], [8.442, 2.987, 16.975], [3.638, 1.034, 20.736], [2.193, 4.409, 19.245], [0.929, 9.669, 17.306], [4.22, 7.2, 15.477], [10.426, 6.235, 21.13], [4.03, 4.508, 22.796], [5.041, 2.83, 21.073], [9.279, 4.513, 22.794], [2.775, 8.006, 24.381], [2.491, 2.755, 21.061], [2.648, 9.736, 20.921], [9.283, 8.005, 22.796], [7.08, 1.032, 18.13], [2.772, 1.006, 24.378], [6.55, 1.008, 22.992], [1.183, 9.781, 19.356], [0.189, 9.755, 23.276], [5.44, 6.257, 23.28], [3.857, 8.076, 20.626], [6.336, 6.088, 19.43], [9.276, 1.012, 22.793], [1.305, 4.508, 22.991], [9.316, 9.759, 24.744], [9.314, 2.76, 24.745], [4.909, 4.577, 19.126], [9.318, 6.257, 24.751], [5.888, 6.153, 17.247], [10.422, 9.714, 21.145], [3.638, 4.517, 20.717], [1.081, 2.727, 19.496], [6.554, 4.509, 22.99], [7.195, 7.682, 15.326], [0.529, 6.599, 17.036], [3.003, 6.24, 17.575], [4.026, 1.007, 22.795], [6.877, 6.257, 24.808], [4.067, 9.758, 24.753], [5.162, 6.211, 21.136], [6.087, 2.725, 19.218], [8.021, 1.008, 24.377], [5.216, 9.794, 21.13], [4.067, 6.255, 24.749], [8.026, 8.006, 24.38], [1.31, 8.007, 22.99], [2.772, 4.505, 24.38], [6.873, 2.759, 24.807], [6.557, 8.006, 22.991], [5.436, 2.758, 23.279], [6.876, 9.756, 24.806], [9.045, 0.874, 20.684], [10.452, 8.013, 19.152], [5.438, 9.756, 23.28], [10.129, 2.818, 21.029], [3.052, 4.169, 15.841], [0.187, 2.758, 23.276], [4.357, 9.288, 17.081], [8.024, 4.508, 24.379], [1.301, 1.006, 22.989], [9.187, 7.927, 20.693], [0.189, 6.258, 23.28], [2.213, 1.072, 19.196], [6.281, 9.938, 19.264], [4.032, 8.013, 22.798], [4.063, 2.757, 24.748], [0.448, 0.416, 14.178], [10.126, 4.363, 16.643], [0.388, 1.057, 16.46], [2.456, 8.258, 16.499], [10.338, 3.354, 15.1], [9.108, 7.758, 16.961], [4.443, 5.115, 16.439], [7.068, 1.756, 16.215], [7.988, 9.563, 20.286], [7.848, 6.405, 20.87], [2.699, 1.03, 12.956], [6.844, 2.746, 14.388], [4.784, 2.586, 12.69], [2.675, 6.39, 20.714], [7.588, 9.458, 13.288], [2.513, 8.237, 18.942], [9.13, 10.295, 13.666], [2.293, 1.229, 15.636], [7.374, 1.751, 20.46], [8.237, 6.935, 18.452], [0.822, 2.891, 17.463], [4.894, 0.978, 19.194], [10.198, 0.968, 19.068], [5.732, 8.505, 16.076], [7.448, 4.293, 19.533], [6.022, 0.271, 15.525], [10.204, 4.726, 18.948], [5.663, 3.097, 17.136], [9.747, 8.475, 15.377]]}, "structure_after_r2SCAN": {"cell_angstrom": [10.5, 10.5, 30.0], "elements": "O Si O Si O O O Si Si Si Si O O O O O O O Si O O O O O O O O Si Si O O O Si Si Si Si O O O O O Si O Si Si O O Si O O O Si Si Si O O Si O O O O O O O O O O Si Si O O Si O O O O Hf O Hf O Hf O O O O O O O Hf O O O O Hf O Hf Hf Hf Hf Hf O O O O O O O O Hf Hf O O O O O O O O Hf Hf O O Hf O Hf O O Hf O Hf O Hf O O Hf O Hf O Hf Hf O Hf O O O U Yb Yb O U U U O O O O O O O O U O O O O O O U O O O O O", "tags": "11100011011101111000110011011101001011001111000111100000000100000100000112211211111112122112122122112222121111211122211212222222211211212212112211111111111111111111111111111", "positions_angstrom": [[8.388, 6.052, 11.92], [3.213, 2.318, 12.155], [7.234, 2.255, 10.152], [8.991, 2.382, 6.294], [5.299, 9.043, 7.193], [9.316, 6.219, 5.208], [10.061, 10.109, 11.86], [7.913, 2.757, 11.538], [4.609, 7.704, 7.776], [2.031, 4.992, 11.279], [5.68, 3.602, 13.548], [1.454, 0.107, 10.139], [9.418, 9.768, 7.555], [6.756, 4.006, 12.109], [7.144, 5.335, 9.758], [3.013, 6.3, 11.291], [4.378, 5.152, 9.453], [3.86, 3.095, 8.081], [1.38, 1.75, 6.653], [6.755, 5.609, 5.2], [2.495, 3.774, 12.209], [4.537, 7.701, 9.412], [10.026, 8.776, 5.207], [5.055, 3.831, 5.942], [5.61, 6.398, 11.522], [9.203, 0.722, 9.607], [8.08, 2.36, 7.648], [4.38, 6.446, 10.435], [9.648, 5.237, 11.215], [6.677, 9.735, 17.325], [10.437, 7.407, 7.406], [8.376, 0.438, 15.579], [5.292, 5.45, 5.874], [2.692, 6.386, 6.225], [2.648, 0.922, 9.399], [8.342, 5.941, 8.834], [8.278, 6.279, 16.314], [9.71, 5.65, 9.644], [0.071, 2.704, 6.566], [8.96, 0.892, 5.589], [1.964, 4.395, 9.744], [1.814, 0.564, 14.393], [0.595, 5.503, 11.816], [10.382, 10.279, 10.309], [9.948, 10.167, 6.057], [8.339, 5.241, 7.393], [8.464, 3.611, 5.375], [7.81, 1.339, 8.924], [9.223, 3.67, 11.278], [2.153, 9.525, 14.607], [5.092, 4.883, 14.271], [4.161, 2.634, 6.559], [5.199, 0.071, 7.708], [8.218, 5.172, 5.774], [0.951, 0.298, 6.055], [2.693, 2.35, 5.887], [10.4, 7.28, 5.775], [2.547, 5.174, 7.318], [3.906, 0.121, 8.686], [10.308, 8.748, 9.763], [8.208, 7.57, 8.674], [5.4, 6.366, 7.241], [3.919, 6.022, 5.191], [6.625, 0.3, 8.416], [1.715, 1.569, 8.216], [3.28, 1.842, 10.585], [4.995, 1.237, 6.582], [9.597, 8.398, 8.405], [3.162, 4.442, 8.646], [3.12, 7.67, 7.119], [1.366, 6.71, 5.373], [6.949, 5.541, 11.359], [4.945, 8.392, 19.091], [1.129, 10.118, 24.513], [1.13, 6.62, 24.517], [8.204, 1.635, 12.595], [0.831, 6.68, 19.076], [1.128, 3.117, 24.513], [8.459, 4.862, 20.398], [8.483, 2.81, 16.595], [3.238, 1.346, 20.43], [1.669, 4.831, 19.089], [0.25, 9.834, 17.131], [3.797, 7.48, 15.261], [9.952, 6.582, 20.783], [3.534, 4.87, 22.503], [4.667, 3.162, 20.842], [8.784, 4.876, 22.502], [2.28, 8.368, 24.088], [2.171, 3.074, 20.714], [2.167, 10.084, 20.674], [8.788, 8.368, 22.504], [6.987, 1.482, 18.63], [2.276, 1.368, 24.086], [6.055, 1.37, 22.7], [0.674, 10.118, 19.21], [-0.306, 10.118, 22.984], [4.945, 6.62, 22.988], [3.35, 8.408, 20.399], [5.892, 6.511, 19.144], [8.781, 1.374, 22.501], [0.809, 4.87, 22.699], [8.82, 10.122, 24.452], [8.818, 3.122, 24.453], [4.494, 4.882, 18.844], [8.822, 6.62, 24.459], [5.466, 6.633, 17.036], [9.89, 10.15, 20.841], [3.221, 4.885, 20.436], [0.739, 3.05, 19.25], [6.059, 4.871, 22.697], [6.867, 8.242, 15.229], [0.12, 6.926, 17.013], [2.648, 6.484, 17.36], [3.53, 1.369, 22.503], [6.381, 6.619, 24.516], [3.571, 10.121, 24.461], [4.677, 6.544, 20.843], [5.83, 3.18, 19.154], [7.526, 1.37, 24.085], [4.675, 10.167, 20.879], [3.571, 6.617, 24.456], [7.53, 8.369, 24.087], [0.814, 8.369, 22.697], [2.277, 4.867, 24.087], [6.378, 3.122, 24.514], [6.061, 8.368, 22.699], [4.941, 3.121, 22.987], [6.38, 10.118, 24.514], [8.492, 1.367, 20.3], [9.92, 8.394, 18.983], [4.942, 10.118, 22.988], [9.879, 3.158, 20.771], [2.693, 4.468, 15.572], [-0.309, 3.12, 22.984], [3.823, 9.526, 16.952], [7.528, 4.87, 24.087], [0.805, 1.369, 22.696], [8.554, 8.256, 20.428], [-0.307, 6.621, 22.987], [1.805, 1.343, 18.905], [5.814, 10.26, 19.113], [3.536, 8.375, 22.506], [3.568, 3.119, 24.456], [0.073, 0.638, 14.209], [9.697, 4.799, 16.601], [-0.135, 1.35, 16.438], [1.93, 8.403, 16.415], [9.965, 4.619, 14.763], [8.755, 8.235, 16.802], [4.027, 5.481, 16.237], [6.814, 1.744, 16.241], [7.425, 10.003, 20.282], [7.344, 6.634, 20.676], [2.452, 1.218, 13.035], [6.745, 2.838, 14.448], [4.703, 2.586, 12.738], [2.204, 6.725, 20.586], [7.402, 9.526, 12.851], [1.942, 8.488, 18.782], [8.888, 10.306, 13.535], [1.832, 1.473, 15.687], [7.396, 3.037, 20.528], [7.667, 7.693, 18.442], [0.486, 3.309, 17.198], [4.594, 1.372, 18.944], [9.818, 1.34, 18.792], [5.233, 8.868, 15.908], [7.038, 4.833, 18.921], [5.502, 0.585, 15.356], [9.671, 4.993, 18.708], [5.613, 3.186, 17.022], [9.499, 8.531, 15.077]]}, "run_times": ["melt and quench of 2 cells with the learned potential PET-MAD, 64 runs (173 atoms): 2,969 to 5,810 s each on 4 vCPUs (AMD EPYC, Intel Xeon).", "r²SCAN relaxation in VASP, 127 runs (173 atoms): 1,730 to 6,597 s each on 16 vCPUs (AMD EPYC, Intel Xeon).", "HSE06 single point in VASP, 4 runs (173 atoms): 1,782 to 3,195 s each on 16 vCPUs (AMD EPYC, Intel Xeon).", "r²SCAN relaxation in VASP, with no result as it passed its time limit: 24,004 s on 16 vCPUs (Intel Xeon)."]}